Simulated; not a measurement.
{"material": "amorphous Hf₆₀Sc₂₃La₁₇ oxide", "family": "amorphous high-κ oxides", "design": {"base": "Hf", "second": "Sc", "second_percent": 23, "third": "La", "third_percent": 17, "fourth": null, "fourth_percent": 0, "nitrogen": 0}, "nominal_atomic_percent": {"Hf": 21.43, "La": 6.07, "O": 64.29, "Sc": 8.21}, "method": "One cell of this glass, which learned potentials quenched from the melt and DFT then relaxed. One cell's values scatter about the glass's. Springs kept the hot anions from pairing. So fast a quench leaves more disorder than a real glass has, and the composition may really crystallise or unmix. VASP then calculated the cells in r²SCAN+rVV10 at one k-point, without spin. A cell counts as relaxed if no force is over 0.15 eV/Å. A learned potential proposes how the ions follow a strain or a field, and directions in which it slides are pinned. That can leave one cell's modulus a fifth too high. The moduli are Voigt's averages, an upper bound. Neighbours are counted within 1.32 times the cation's usual distance to its three nearest anions, and their means are over the cations. The mean bond length averages each kind of bond's median. The formation energy is from the elements' crystals and molecules, whose runs had their own cutoff and k-meshes, with no correction. The electrons' responses are plain r²SCAN's. The spectrum is of independent electrons on a finer mesh, with the empty bands raised by HSE06's shift. Tauc's line is fitted where α is 30,000 to 200,000 per cm, and no gap is given where it ends well below the cells' lowest transitions. The index is at 633 nm, from ε∞ in a finite field, with that spectrum's dispersion.", "check_against_measurements": {"summary": "Against measurements on dense films and bulk glasses of oxides and oxynitrides, this method's mean error, and its root-mean-square error in a change, were: density 1% low and 5% (45 cases); Young's modulus 18% low and 21% (29 cases); index 1% high and 3% (34 cases); dielectric constant κ 3% low and 37% (76 cases); Tauc gap 13% low and 23% (31 cases, and 1 with no value). Over amorphous materials of all sorts, they were 1% high and 2% for 50 bond lengths, and 1% high and 13% for 53 coordination numbers. No formation energy or thermal conductivity was compared.", "properties": {"density": {"bar": "met", "least_change_taken_as_resolved": "12%"}, "Young's modulus": {"bar": "missed, with an error in a change of 21% (23% among films), against a bar of 11% and 64% for predicting no change", "least_change_taken_as_resolved": "26%"}, "refractive index": {"bar": "missed, with an error in a change of 4.1% among films, against a bar of 3.5% and 19% for predicting no change", "least_change_taken_as_resolved": "7%"}, "dielectric constant κ": {"bar": "missed, with an error in a change of 37% (45% among films), against a bar of 15% and 90% for predicting no change", "least_change_taken_as_resolved": "57%"}, "Tauc gap": {"bar": "missed, with an error in a change of 23%, against a bar of 9% and 39% for predicting no change", "least_change_taken_as_resolved": "26%"}, "mean bond length": {"bar": "missed, with an error in a change of 2.7% among films, against a bar of 2% and 22% for predicting no change", "least_change_taken_as_resolved": "4%"}, "mean coordination number": {"bar": "missed, with an error in a change of 13% (15% among films), against a bar of 10% and 69% for predicting no change", "least_change_taken_as_resolved": "17%"}}}, "atoms_in_the_cell": {"Hf": 21, "La": 6, "O": 63, "Sc": 8}, "density_g_per_cm3": 7.518, "youngs_modulus_gpa": 127.357, "mean_coordination": 6.171, "mean_bond_length_angstrom": 2.174, "formation_energy_ev_per_atom": -3.758, "static_dielectric_constant": 19.452, "refractive_index": 2.051, "tauc_gap_ev": 5.523, "bulk_modulus_gpa": 92.568, "shear_modulus_gpa": 50.113, "electronic_dielectric_constant": 4.087, "hse06_gap_between_levels_at_gamma_ev": 5.21, "failures": [], "structure_from_the_learned_potential": {"cubic_cell_side_angstrom": 10.971, "positions_angstrom": {"Hf": [[10.795, 0.6, 8.489], [8.862, 8.47, 0.782], [5.739, 6.442, 0.716], [2.986, 6.031, 9.869], [5.415, 1.231, 7.675], [7.313, 4.188, 2.536], [8.681, 10.65, 3.289], [8.984, 3.165, 7.83], [2.561, 9.895, 7.519], [3.706, 6.587, 3.287], [0.149, 8.507, 9.353], [5.89, 4.015, 9.016], [1.474, 4.516, 4.317], [9.196, 5.213, 5.408], [0.336, 6.023, 0.935], [0.444, 0.355, 0.988], [5.664, 9.05, 9.532], [3.627, 3.969, 1.284], [3.728, 1.037, 10.477], [6.113, 9.79, 1.857], [4.979, 10.63, 4.847]], "La": [[7.767, 1.322, 10.533], [0.438, 7.873, 3.943], [4.73, 3.903, 5.581], [8.102, 9.758, 6.81], [0.477, 0.719, 4.679], [5.18, 7.232, 6.687]], "O": [[1.262, 10.176, 9.176], [7.895, 8.784, 2.734], [4.305, 4.54, 10.247], [4.523, 7.424, 10.232], [5.078, 10.349, 0.157], [6.842, 8.293, 0.2], [7.312, 6.213, 2.105], [8.0, 10.491, 1.082], [5.556, 1.973, 9.705], [1.217, 10.458, 2.78], [7.876, 3.428, 9.462], [2.235, 3.96, 6.093], [6.562, 10.706, 8.739], [9.418, 7.367, 10.042], [0.135, 5.761, 5.414], [2.344, 10.817, 0.436], [1.049, 5.731, 2.75], [10.253, 4.425, 0.559], [10.47, 9.566, 0.194], [3.314, 4.366, 3.354], [1.324, 7.186, 10.493], [1.169, 0.547, 6.928], [1.299, 8.041, 7.627], [3.224, 9.913, 5.613], [8.955, 0.746, 4.992], [9.178, 5.253, 7.549], [5.591, 4.422, 1.527], [8.956, 3.253, 5.835], [4.546, 1.536, 5.635], [4.267, 8.94, 8.061], [10.948, 2.745, 8.295], [6.762, 5.628, 10.15], [9.155, 4.547, 3.446], [2.447, 8.07, 2.881], [10.344, 1.262, 10.389], [4.281, 3.175, 7.8], [6.733, 0.172, 3.446], [3.677, 0.436, 8.397], [6.77, 2.728, 7.196], [8.915, 1.095, 7.923], [6.582, 3.382, 4.198], [6.974, 8.037, 8.219], [4.014, 2.079, 1.126], [4.436, 10.496, 2.912], [6.27, 5.348, 7.546], [6.052, 8.879, 5.12], [10.005, 9.566, 4.438], [1.577, 4.839, 8.687], [10.187, 7.437, 1.893], [6.507, 0.257, 6.196], [10.025, 0.904, 2.453], [1.907, 4.693, 0.306], [2.213, 2.187, 9.76], [3.737, 6.126, 1.318], [0.429, 2.918, 3.932], [3.487, 6.229, 7.897], [0.863, 2.324, 1.249], [5.254, 7.953, 2.368], [5.321, 6.152, 4.454], [8.155, 6.862, 5.26], [2.605, 6.442, 5.056], [9.887, 9.669, 8.233], [8.193, 2.746, 1.544]], "Sc": [[7.962, 6.348, 8.775], [6.884, 7.372, 3.803], [10.141, 3.045, 2.225], [7.432, 1.95, 5.337], [2.887, 9.751, 2.022], [2.216, 3.063, 7.919], [1.748, 6.08, 6.977], [0.6, 3.236, 10.413]]}}, "structure_relaxed_by_dft": {"cubic_cell_side_angstrom": 10.953, "positions_angstrom": {"Hf": [[10.774, 0.605, 8.482], [8.847, 8.455, 0.781], [5.716, 6.429, 0.72], [2.976, 6.011, 9.862], [5.411, 1.226, 7.668], [7.308, 4.182, 2.517], [8.661, 10.64, 3.271], [8.964, 3.162, 7.807], [2.552, 9.891, 7.517], [3.69, 6.565, 3.283], [0.155, 8.496, 9.345], [5.872, 4.013, 9.008], [1.475, 4.499, 4.318], [9.173, 5.204, 5.4], [0.339, 6.023, 0.941], [0.463, 0.366, 0.989], [5.664, 9.026, 9.521], [3.606, 3.951, 1.283], [3.733, 1.036, 10.471], [6.097, 9.771, 1.852], [4.965, 10.62, 4.828]], "La": [[7.77, 1.308, 10.482], [0.434, 7.84, 3.968], [4.732, 3.902, 5.574], [8.104, 9.726, 6.781], [0.469, 0.708, 4.672], [5.162, 7.224, 6.68]], "O": [[1.254, 10.177, 9.158], [7.866, 8.779, 2.724], [4.297, 4.53, 10.25], [4.518, 7.407, 10.207], [5.06, 10.328, 0.153], [6.822, 8.291, 0.214], [7.312, 6.214, 2.091], [7.99, 10.483, 1.081], [5.548, 1.98, 9.693], [1.245, 10.462, 2.777], [7.86, 3.444, 9.441], [2.23, 3.941, 6.095], [6.553, 10.69, 8.74], [9.404, 7.36, 10.026], [0.131, 5.739, 5.409], [2.346, 10.791, 0.42], [1.05, 5.718, 2.756], [10.235, 4.427, 0.558], [10.45, 9.565, 0.187], [3.306, 4.354, 3.347], [1.325, 7.182, 10.483], [1.206, 0.638, 6.945], [1.293, 8.025, 7.623], [3.193, 9.925, 5.607], [8.942, 0.743, 4.98], [9.178, 5.243, 7.525], [5.57, 4.427, 1.533], [8.937, 3.242, 5.814], [4.552, 1.54, 5.623], [4.251, 8.952, 8.06], [10.922, 2.746, 8.287], [6.74, 5.627, 10.133], [9.144, 4.547, 3.434], [2.43, 8.051, 2.894], [10.331, 1.263, 10.372], [4.276, 3.169, 7.791], [6.71, 0.176, 3.448], [3.654, 0.471, 8.377], [6.757, 2.724, 7.183], [8.885, 1.093, 7.927], [6.587, 3.384, 4.187], [6.965, 8.022, 8.205], [4.016, 2.061, 1.152], [4.418, 10.467, 2.899], [6.272, 5.337, 7.524], [6.015, 8.861, 5.091], [9.98, 9.549, 4.424], [1.583, 4.786, 8.683], [10.183, 7.449, 1.898], [6.491, 0.245, 6.19], [10.024, 0.902, 2.449], [1.897, 4.697, 0.312], [2.23, 2.203, 9.766], [3.711, 6.115, 1.308], [0.44, 2.898, 3.915], [3.474, 6.221, 7.888], [0.875, 2.335, 1.23], [5.23, 7.932, 2.359], [5.318, 6.14, 4.448], [8.153, 6.876, 5.254], [2.607, 6.407, 5.061], [9.881, 9.651, 8.199], [8.18, 2.723, 1.54]], "Sc": [[7.955, 6.327, 8.76], [6.875, 7.359, 3.796], [10.134, 3.039, 2.212], [7.412, 1.938, 5.324], [2.888, 9.707, 1.996], [2.228, 2.95, 7.871], [1.732, 6.023, 6.994], [0.606, 3.265, 10.359]]}}, "run_times": ["melt and quench on the learned potential PET-MAD-S 1.6 (with VASP's single points, to correct its pressure), 6 runs (98 atoms): 6,545 to 7,815 s each on 4 vCPUs (AMD EPYC).", "r²SCAN+rVV10 relaxation in VASP, 6 runs (98 atoms): 309 to 1,352 s each on 16 vCPUs (AMD EPYC, Intel Xeon).", "r²SCAN response to a field in VASP, 4 runs (98 atoms): 1,464 to 2,791 s each on 16 vCPUs (AMD EPYC, Intel Xeon).", "r²SCAN+rVV10 force constants in VASP, 4 runs (98 atoms): 850 to 1,787 s each on 16 vCPUs (AMD EPYC, Intel Xeon).", "r²SCAN+rVV10 elastic constants in VASP, 6 runs (98 atoms): 1,270 to 3,074 s each on 16 vCPUs (AMD EPYC).", "HSE06 levels in VASP, 4 runs (98 atoms): 369 to 495 s each on 16 vCPUs (AMD EPYC).", "r²SCAN optical spectrum in VASP, 4 runs (98 atoms): 1,019 to 1,870 s each on 16 vCPUs (AMD EPYC)."]}